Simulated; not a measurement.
{"material": "amorphous Si₅₄B₄₀Li₆ oxide", "nominal_atomic_percent": {"B": 14.76, "Li": 2.21, "O": 63.1, "Si": 19.93}, "how_its_cells_were_made": "The learned potential PET-MAD-S 1.6 cooled 6 melts of about 100 atoms (starting temperature 4100 to 4500 K) at 110 to 120 K/ps, with its pressure corrected to DFT's, to 45% of their starting temperature, and then to 300 K in a few ps. VASP, in r²SCAN+rVV10 without spin, then relaxed each glass's atoms and volume at 0 K. Springs kept the hot anions from pairing. So fast a quench leaves more disorder than a real glass has, and the composition may really crystallise or unmix.", "cell": "Number 3 of 6. One cell's values scatter about the glass's.", "atoms_in_the_cell": {"B": 15, "Li": 3, "O": 64, "Si": 20}, "structure": {"method": "A learned potential's quench, last relaxed in r²SCAN+rVV10 by our DFT code.", "cubic_cell_side_angstrom": 11.187, "positions_angstrom": {"B": [[2.24, 8.99, 0.33], [1.37, 4.55, 1.95], [6.28, 8.77, 1.01], [4.89, 6.18, 2.85], [6.59, 0.85, 0.41], [5.22, 9.21, 10.18], [2.83, 9.14, 9.26], [0.75, 2.73, 3.18], [8.88, 6.01, 3.29], [5.68, 5.19, 7.77], [6.64, 10.62, 2.61], [1.51, 6.54, 0.44], [2.72, 7.12, 3.52], [3.55, 5.2, 4.59], [7.66, 8.93, 10.22]], "Li": [[5.28, 3.56, 5.21], [4.18, 7.13, 0.91], [7.32, 6.42, 0.96]], "O": [[8.24, 0.72, 5.96], [10.36, 1.41, 7.38], [6.94, 10.93, 3.91], [2.46, 7.64, 0.4], [10.86, 5.38, 5.73], [10.8, 5.38, 8.32], [0.06, 7.69, 7.03], [1.9, 5.83, 7.13], [5.79, 7.96, 7.48], [0.22, 6.99, 0.98], [9.47, 0.45, 3.75], [8.15, 7.26, 6.64], [6.38, 9.32, 2.26], [1.35, 9.75, 5.95], [6.37, 8.33, 5.02], [4.49, 0.6, 8.62], [10.18, 0.73, 9.88], [7.98, 7.95, 9.2], [6.62, 0.44, 1.7], [0.42, 1.54, 2.6], [4.19, 9.09, 9.3], [8.77, 9.79, 10.46], [0.2, 10.12, 2.97], [9.23, 3.24, 5.88], [7.33, 8.23, 0.36], [2.52, 6.04, 4.36], [3.93, 7.23, 2.88], [6.14, 4.2, 6.88], [7.88, 2.36, 7.88], [7.75, 0.99, 10.89], [2.23, 9.79, 1.42], [8.43, 7.09, 3.97], [9.82, 0.15, 1.19], [5.05, 8.82, 0.33], [5.77, 10.41, 6.66], [1.75, 8.04, 3.42], [2.55, 3.35, 7.86], [5.6, 2.88, 9.07], [3.2, 2.34, 10.15], [0.09, 3.18, 4.3], [9.17, 4.82, 3.86], [10.04, 5.15, 10.8], [3.52, 4.32, 5.65], [2.71, 10.44, 3.88], [5.75, 6.17, 1.87], [1.82, 3.47, 2.67], [6.64, 5.85, 8.46], [0.74, 3.48, 9.8], [5.54, 1.83, 6.6], [9.0, 6.12, 1.9], [3.42, 0.25, 6.22], [2.22, 8.76, 8.11], [1.33, 5.98, 10.29], [2.14, 5.49, 1.35], [2.11, 9.61, 10.31], [1.34, 1.14, 8.74], [11.12, 10.15, 8.11], [6.43, 9.66, 9.81], [3.88, 8.88, 5.71], [4.34, 5.38, 7.91], [11.17, 4.59, 1.9], [5.36, 1.19, 11.09], [4.72, 5.18, 3.86], [8.75, 9.43, 5.14]], "Si": [[7.2, 7.31, 7.99], [4.65, 1.74, 9.77], [11.04, 0.52, 8.55], [0.15, 5.01, 9.8], [0.84, 9.07, 7.33], [10.17, 4.15, 4.95], [1.71, 9.59, 2.91], [3.04, 4.72, 7.18], [10.58, 0.28, 2.59], [9.12, 0.08, 10.92], [2.84, 10.12, 5.45], [6.36, 2.78, 7.66], [5.42, 8.88, 6.22], [0.29, 6.09, 7.04], [8.36, 10.95, 4.68], [4.79, 0.44, 7.04], [8.98, 1.91, 6.75], [10.38, 5.77, 1.09], [1.92, 2.59, 9.17], [7.96, 8.01, 5.2]]}}, "density": {"method": "The volume that VASP's r²SCAN+rVV10 gave after the learned potential's quench.", "known_error": "It was 4% from the measured density (root mean square) in 45 oxide glasses and dense films.", "g_per_cm3": 2.1}, "thermal_conductivity": {"method": "Calculated by the harmonic theory of Allen and Feldman, in r²SCAN+rVV10 without spin, by our plane-wave PAW DFT code. That relaxed the cell's atoms again at its volume, to 0.003 eV/Å, and found its force constants by perturbation theory, at 500 eV and Γ. They were interpolated to 4×4×4 wavevectors, with the long-ranged forces of the Born charges. A mode's diffusivity sums its couplings to the others by the heat flux, and we gave that sum's delta function a Gaussian's standard deviation of 1.7 meV, which is four spacings of the lower half of the modes. The modes have Bose–Einstein statistics, and the structure is frozen at every temperature. Anharmonicity, the long free paths of sound waves, any electrons' heat and a film's interfaces are left out.", "known_error": "It usually reads low, and it failed its check on films. For about 55 bulk oxide glasses at room temperature, it gave a median 0.8 of the measured value, and 0.65 to 1.1 for eight in ten. About a quarter of those were measured as diffusivities, which we multiplied by our own heat capacities. For 19 oxide and nitride films the median was 0.8 too, but that range was 0.5 to 1.6, and it predicted the changes between one laboratory's films no better than assuming none. In–Zn and In–Ga–Zn oxides read 0.45 to 0.75, and no oxide of Hf or Zr could be checked. Other temperatures are nearly unchecked, and the cold values can be much lower still, as Si₃N₄'s was at 100 K.", "cautions": ["Some of these results are doubtful; see the notes after them."], "at_300_k_w_per_m_k": 0.777, "along_x_y_and_z_at_300_k_w_per_m_k": [0.722, 0.775, 0.833], "by_temperature_w_per_m_k": {"100 K": 0.393, "150 K": 0.538, "200 K": 0.642, "250 K": 0.718, "300 K": 0.777, "400 K": 0.859, "500 K": 0.913, "600 K": 0.949}, "notes_on_the_results": {"cautions": ["In this cell, some interpolated modes away from Γ are imaginary, and are left out."]}}, "dielectric_response": {"method": "Perturbation theory in r²SCAN+rVV10 by our DFT code, on a shifted 2×2×2 mesh, with the ions' part from the harmonic modes at Γ. One soft mode can dominate that part in a cell.", "known_error": "These weren't themselves checked against measurements. In 356 oxide cells both constants were a median 2% above those of a method in VASP, whose static constant erred by about 25% against measured oxides. That one was 1.6 to 1.8 times too high for five of nine films with much La or Zr, and only 0.4 to 0.6 of the four highest measured constants, those of Nb₂O₅, SrTa₂O₆, LaLuO₃ and a bismuth borate.", "electronic_dielectric_constant": 2.15, "static_dielectric_constant": 3.9, "mean_born_charges_e": {"B": 2.18, "Li": 1.05, "O": -1.56, "Si": 3.2}}, "run_times": ["r²SCAN+rVV10 relaxation, perturbation theory with a field and Allen–Feldman sums in our DFT code (102 atoms): 397 s on 16 vCPUs (AMD EPYC)."]}